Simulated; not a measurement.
{"formula": "BiSeI", "space_group": "Pnma", "property": "the gap and the moments in HISS, a hybrid with two range separations", "method": {"name": "a middle-range hybrid, starting from the crystal as relaxed in r²SCAN+rVV10", "program": "dft", "run_in": "HISS", "in_general": "HISS has exact exchange only at middle range (Lucero et al., 2012). Spin–orbit coupling and zero-point motion are left out. Allowing for those, in our tests it usually beat HSE06 in main-group semiconductors above 1.5 eV (tetrahedral ones mostly within 0.3), copper and silver halides, and wide-gap ionic crystals, though there it stays too narrow. Narrower gaps were too wide, and transition-metal oxides' by up to 3 eV. The DFT code gives the levels and the moments, and our own scripts find the band edges among them.", "caveats": ["Spin–orbit coupling, which is left out, may narrow this gap. In our tests on 266 insulators with bismuth, pooled over methods from PBE and r²SCAN to hybrids and G₀W₀, it took 0.45 eV off the gap in the median, and up to 1.7.", "The authors of HISS fitted its three parameters partly to the band gaps of a small set of solids, and this crystal may have been among them."]}, "notes": ["The DFT code calculated the crystal as relaxed in r²SCAN+rVV10, with no atom moved, in HISS, which has exact exchange only at middle range, on PBE: at most 36%, where two electrons are 0.8 Å apart, and none where they meet or are far apart."], "structure": {"cell": {"a": 8.795, "b": 4.226, "c": 10.663}, "sites": [["Bi", "4c", 0.1256, 0.25, 0.1285], ["Se", "4c", 0.3313, 0.25, 0.4511], ["I", "4c", 0.0152, 0.25, 0.6735]], "relaxed_in": "r²SCAN+rVV10", "starting_structure": "a measured one from the Crystallography Open Database"}, "values": {"band_gap_by_HISS_in_eV": 2.41, "excess_of_the_least_direct_gap_over_the_band_gap_by_HISS_in_eV": 0.04}, "notes_on_the_results": {"notes": ["Band gap (HISS): 2.41 eV, indirect, from a point near k = (0.01, 0, 0.42) to a point near k = (0.3, 0.01, 0.38). At their nearest, the two edges' k-points lie 0.21 Å⁻¹ apart. The least direct gap is 2.45 eV, at a point near k = (0.28, 0, 0.36). Spin–orbit coupling, which is left out, may narrow this gap. In our tests on 266 insulators with bismuth, pooled over methods from PBE and r²SCAN to hybrids and G₀W₀, it took 0.45 eV off the gap in the median, and up to 1.7. r²SCAN+rVV10's own gap is 1.81 eV, and its least direct gap is 1.84 eV. Here k is in the reciprocal axes of the conventional cell."]}, "run_times": {"this_calculation": ["HISS single point with band energies (12 atoms, 32 k-points, bands at 4 k-points): 2.1 min on 16 vCPUs (AMD EPYC)."]}}